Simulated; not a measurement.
{"formula": "Ca2(CO3)F2", "space_group": "Pbcn", "property": "relaxed structure and formation energy", "method": {"name": "r²SCAN", "program": "dft", "known_error": "On oxides and halides in our tests, it missed measured formation enthalpies by 0.07 eV per atom and volumes by 1% on average. Its competing phases and elements may have used any of our builds. Put on one zero, their energies agreed within 0.13 meV per atom in nine of ten, but about one magnetic run in fifty ended in another state."}, "notes": ["A learned potential took the relaxation's first steps, and DFT finished it. No distortion of lower symmetry was looked for, except any that an order of spins or orbitals brings, so the crystal may be unstable against one.", "The hull is built from a list of measured and predicted phases of these elements, in the same method. Most of those were relaxed by a learned potential and then loosely by DFT, which in a few left the potential's cell as it was.", "A label such as O1 counts that element's sites, in the structure's order.", "The formation energy is relative to fcc Ca, graphite, O₂ molecules and F₂ molecules.", "Our list of phases has no other structure of this formula, so none was compared.", "The gap in r²SCAN is typically 20 to 30% too narrow, by our tests."], "values": {"formation_energy_eV_per_atom": -3.102, "energy_above_hull_meV_per_atom": 10, "cohesive_energy_eV_per_atom": 5.86, "band_gap_eV": 6.01, "gap_is_direct": false, "least_direct_gap_eV": 6.03, "density_g_per_cm3": 3.17, "volume_Å3_per_atom": 11.65, "magnetic_order": "none", "dimensions_of_bonding": 3, "is_polar": false, "nearest_neighbours_Å": {"C–O": 1.28, "Ca–F": 2.32}, "neighbours": {"Ca": "4 F at 2.32 to 2.43 Å and 5 O (3 at 2.35 to 2.51 and 2 at 2.85 Å)", "C": "3 O (2 at 1.28 and 1 at 1.29 Å)", "O1": "1 C at 1.29 Å and 4 Ca (2 at 2.51 and 2 at 2.85 Å)", "O2": "1 C at 1.28 Å and 3 Ca (1 at 2.35, 1 at 2.38 and 1 at 2.85 Å)", "F": "4 Ca at 2.32 to 2.43 Å"}, "shortest_distances_of_other_pairs_Å": {"Ca–C": 3.01, "Ca–Ca": 3.65}, "lowest_mixture_of_other_formulas": [{"formula": "CaCO3", "space_group": "R-3c", "share_of_atoms": 0.625, "formation_energy_eV_per_atom": -2.433, "structure_is_from": "the Materials Project"}, {"formula": "CaF2", "space_group": "Fm-3m", "share_of_atoms": 0.375, "formation_energy_eV_per_atom": -4.245, "structure_is_from": "the Materials Project"}], "energy_above_that_mixture_meV_per_atom": 10}, "measured": ["Measured at an unlisted temperature: a = 7.650 Å, b = 7.550 Å and c = 6.548 Å (Tschermaks Mineralogische und Petrographische Mitteilungen 27, 261, 1980; COD 9011955). The relaxed volume is 1.4% smaller. In the measured cell, the relaxed fractional coordinates put every atom within 0.01 Å of its measured place.", "Measured: density 3.126 g/cm³ (brenkite, X-ray cell).", "Measured: density 3.126 g/cm³ (brenkite, calculated from X-ray cell).", "Measured: volume 11.82 Å³/atom (diffraction)."], "structure": {"cell": {"a": 7.618, "b": 7.537, "c": 6.494}, "sites": [["Ca", "8d", 0.1759, 0.1613, 0.0344], ["C", "4c", 0, 0.5281, 0.25], ["O", "4c", 0, 0.6998, 0.25], ["O", "8d", 0.1329, 0.4446, 0.1785], ["F", "8d", 0.1199, 0.1211, 0.3979]], "relaxed_in": "r²SCAN", "before_relaxation": {"source": "a measured one from the Crystallography Open Database", "space_group": "Pbcn", "cell": {"a": 7.65, "b": 7.55, "c": 6.548}, "sites": [["Ca", "8d", 0.1755, 0.162, 0.0351], ["C", "4c", 0, 0.5283, 0.25], ["O", "4c", 0, 0.7002, 0.25], ["O", "8d", 0.1325, 0.4451, 0.1795], ["F", "8d", 0.1202, 0.1205, 0.399]]}}, "notes_on_the_results": {"notes": ["Through its 5 O and 4 F, Ca shares faces with 2 Ca, edges with 8 Ca and 1 C, and corners with 2 Ca and 3 C. Through its 3 O, C shares edges with 2 Ca, and corners with 6 Ca.", "The relaxed crystal is itself among the listed phases, one from the Materials Project, and the Materials Project or the COD lists a sample in its space group.", "No moments survive from a start with parallel spins.", "The band gap is indirect, from a point near k = (0, 0.42, 0) to Γ. The least direct gap lies at Γ. Here k is in the reciprocal axes of the conventional cell."]}, "run_times": {"relaxation_and_ground_state": ["The learned potential PET-MAD, first guess at the structure, which DFT may not use (32 atoms): 14 s on 4 vCPUs (Intel Xeon).", "r²SCAN single point, 2 runs (32 atoms): 9 s (36 k-points, spin-polarised) and 10 s (120 k-points) on 16 vCPUs (AMD EPYC).", "r²SCAN relaxation (32 atoms, 36 k-points, 6 steps): 10 s on 16 vCPUs (AMD EPYC).", "r²SCAN single point with band energies (32 atoms, 36 k-points, bands at 56 k-points): 15 s on 16 vCPUs (AMD EPYC).", "r²SCAN single point with band energies (32 atoms, 36 k-points, bands at 8 k-points): 22 s on 4 vCPUs (AMD EPYC).", "Together these used 14 vCPU-minutes."]}}